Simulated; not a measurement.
{"formula": "LaGe3N5", "space_group": "P2_12_12_1", "property": "electric field gradients and quadrupole couplings", "method": {"name": "r²SCAN", "program": "dft", "known_error": "In our tests on 74 crystals, 83 quadrupole couplings of various elements lay typically 10% from the measured ones, and within 25% four times in five, though small ones can be far off."}, "notes": ["The gradients are for atoms at rest. Vzz is the tensor's principal value of largest size. A coupling is the size of eQVzz/h, for the isotope's tabulated quadrupole moment Q (Stone, IAEA, INDC(NDS)-0833, 2021). A site's number counts its element's sites in the structure's order.", "The remaining notes are on the crystal's structure and ground state.", "The gap in r²SCAN is typically 20 to 30% too narrow, by our tests."], "caution": "Some of these results are doubtful; see the notes after them.", "values": {"sites": {"La": {"Vzz_1e21_V_per_m2": 16.4, "asymmetry": 0.99, "isotope": "139La", "quadrupole_coupling_size_MHz": 81.7, "highest_NQR_line_MHz": 15.7}, "Ge1": {"Vzz_1e21_V_per_m2": -7.42, "asymmetry": 0.57, "isotope": "73Ge", "quadrupole_coupling_size_MHz": 35.2, "highest_NQR_line_MHz": 5.7}, "Ge2": {"Vzz_1e21_V_per_m2": 6.4, "asymmetry": 0.53, "isotope": "73Ge", "quadrupole_coupling_size_MHz": 30.3, "highest_NQR_line_MHz": 4.94}, "Ge3": {"Vzz_1e21_V_per_m2": -8.43, "asymmetry": 0.56, "isotope": "73Ge", "quadrupole_coupling_size_MHz": 40.0, "highest_NQR_line_MHz": 6.49}, "N1": {"Vzz_1e21_V_per_m2": 4.75, "asymmetry": 0.32, "Vzz_axis": "at 13° to its shortest bond (to Ge)", "isotope": "14N", "quadrupole_coupling_size_MHz": 2.35, "highest_NQR_line_MHz": 1.95}, "N2": {"Vzz_1e21_V_per_m2": 4.06, "asymmetry": 0.88, "Vzz_axis": "at 44° to its shortest bond (to Ge)", "isotope": "14N", "quadrupole_coupling_size_MHz": 2.01, "highest_NQR_line_MHz": 1.95}, "N3": {"Vzz_1e21_V_per_m2": 4.55, "asymmetry": 0.92, "Vzz_axis": "at 21° to its shortest bond (to Ge)", "isotope": "14N", "quadrupole_coupling_size_MHz": 2.25, "highest_NQR_line_MHz": 2.2}, "N4": {"Vzz_1e21_V_per_m2": -5.55, "asymmetry": 0.22, "Vzz_axis": "at 79° to its shortest bond (to Ge)", "isotope": "14N", "quadrupole_coupling_size_MHz": 2.74, "highest_NQR_line_MHz": 2.21}, "N5": {"Vzz_1e21_V_per_m2": -5.13, "asymmetry": 0.17, "Vzz_axis": "at 76° to its shortest bond (to Ge)", "isotope": "14N", "quadrupole_coupling_size_MHz": 2.53, "highest_NQR_line_MHz": 2.01}}}, "structure": {"cell": {"a": 4.995, "b": 8.23, "c": 11.803}, "sites": [["La", "4a", 0.0061, 0.0539, 0.179], ["Ge", "4a", 0.0023, 0.2911, 0.5831], ["Ge", "4a", 0.028, 0.1629, 0.8352], ["Ge", "4a", 0.0403, 0.4634, 0.0383], ["N", "4a", 0.0739, 0.3543, 0.9074], ["N", "4a", 0.1724, 0.3801, 0.1703], ["N", "4a", 0.1926, 0.2073, 0.6996], ["N", "4a", 0.202, 0.9804, 0.9012], ["N", "4a", 0.2332, 0.6435, 0.9813]], "relaxed_in": "r²SCAN", "starting_structure": "a guess, made by putting other elements into another crystal's structure, and relaxing or resizing it with learned potentials"}, "ground_state": {"method": "r²SCAN", "program": "dft", "energy_above_hull_meV_per_atom": 0, "magnetic_order": "none"}, "notes_on_the_results": {"notes": ["By Löwdin's projections, N1's p orbital along the axis of Vzz holds 1.31 electrons, and the two across it 1.55 each on average; N4's p orbital along the axis of Vzz holds 1.65 electrons, and the two across it 1.38 each on average; N5's p orbital along the axis of Vzz holds 1.62 electrons, and the two across it 1.38 each on average. These counts move charge from anions to cations, so they compare only between sites with like neighbours, and to about 0.03 electron. In our tests such counts followed large changes of a gradient, but not always those of about 10%.", "Where the asymmetry is near 1, Vzz's sign and axis say little."]}, "run_times": {"this_property": ["r²SCAN single point with electric field gradients (36 atoms, 96 k-points): 32 s on 16 vCPUs (AMD EPYC).", "r²SCAN single point (36 atoms, 96 k-points): 46 s on 16 vCPUs (AMD EPYC).", "Together these used 21 vCPU-minutes."]}}